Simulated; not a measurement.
{"formula": "Ag2HgSnSe2S2", "space_group": "Fmm2", "property": "lattice thermal conductivity", "of": {"temperature_K": 600}, "method": {"name": "the phonons' Boltzmann equation with three-phonon, four-phonon and isotope scattering but none by electrons, and wave-like tunnelling between branches, on forces from r²SCAN+rVV10", "program": "The DFT code, phono3py 4.13 and FourPhonon 1.3, with our own scripts for the force constants", "known_error": "In our tests near 300 K, some in PBEsol, crystals that were too anharmonic for this method or had imaginary modes came out at 0.3 to 4 times the measured value."}, "notes": ["Se and S are ordered here on sites with like surroundings, over which a real sample may mix them at random. The conductivity is the ordered model's. Scattering by disorder is left out, so the disordered alloy's may be several times lower, above all where it mixes unlike masses.", "The supercells' electrons are smeared by 0.2 eV, which weakens any anomaly that comes from the Fermi surface.", "Wavevectors q are in the reciprocal axes of the conventional cell.", "The values leave out spin–orbit coupling.", "The remaining notes are on the crystal's structure and ground state.", "r²SCAN+rVV10 puts Cu's and Ag's filled d levels too high, so such a compound's gap is typically 0.6 to 1.1 eV too narrow, and can close."], "caution": "Some of these results are doubtful; see the notes after them.", "values": {"conductivity_W_per_m_K": null}, "structure": {"cell": {"a": 8.166, "b": 8.421, "c": 12.063}, "sites": [["Ag", "8b", 0.25, 0.25, 0], ["Hg", "4a", 0, 0, 0.2337], ["Sn", "4a", 0, 0, 0.734], ["Se", "8c", 0, 0.2415, 0.8607], ["S", "8d", 0.2375, 0, 0.6119]], "relaxed_in": "r²SCAN+rVV10", "starting_structure": "a calculated one from the Open Quantum Materials Database"}, "ground_state": {"method": "r²SCAN+rVV10", "program": "dft", "energy_above_hull_meV_per_atom": 33, "magnetic_order": "none"}, "notes_on_the_results": {"notes": ["The conductivity isn't settled, since in displacements as large as thermal motion's at 600 K the cubic forces are 35.2% of the harmonic ones, and we trust force constants of the lattice at rest only up to 30%. The fitted force constants give no imaginary phonon.", "Its phonons' widths are on average 41.1% of their frequencies, counting none as over 100%, where we trust this perturbation theory only up to 8%. Without four-phonon scattering, whose calculated rates are unsure once they are so high, the mean width would be 12.8%. The solution itself came to 0.30 W/(m K), as a mean over directions. That and the figures below may be far off, and count as no values. In our tests, crystals that were too anharmonic mostly came out at 0.4 to 0.9 times their measured conductivities, but CuI at 4 times. The force constants were fitted to the forces in 178 randomly displaced supercells, without the long-range forces of Born charges, which need a gap.", "By direction, the solution came to 0.29 W/(m K) along a, 0.31 along b and 0.30 along c.", "In r²SCAN+rVV10 the crystal has no gap, or one of under 0.1 eV. Heat that electrons carry, which is most of a good metal's, is left out, and so is their scattering of phonons. In our test, InAs, InSb and black phosphorus, whose calculated gaps are under 0.1 eV, came within 13% of their measured conductivities. Cu, TiC and θ-TaN came within 15% of the lattice's part in published calculations that have that scattering, but W was 4 times as high. Al was about 2 to 3.5 times as high as published even without it. TiN, HfN, TaC and NbC, which were checked for their high values, were 4 to 9 times as high as published lattice parts.", "The heat capacity is 1.58 MJ/(m³ K). In displacements as large as classical thermal motion's, the cubic forces are 35% of the harmonic ones. The strongest bonds set that figure, which says little of a loosely held atom. Over all the modes, most of which carry little heat, the phonons' widths are on average 41.1% of their frequencies, and would be 12.8% without four-phonon scattering. Four-phonon collisions make 59% of the scattering of those that carry the heat.", "Half of the heat is carried by phonons below 63 cm⁻¹, and nine tenths below 153, in a spectrum that reaches 335 and whose widest gap runs from 265 to 310. Half is carried by free paths of over 0.36 nm, in modes that hold 3.2% of the heat capacity. Half is carried by phonons that are faster than 1.1 km/s, and half by those that live longer than 0.32 ps. These medians follow whichever modes still carry the heat, so more scattering can raise them.", "By frequency, in steps of 25 cm⁻¹ from zero, the shares of the heat are 22, 21, 23, 18, 4, 2, 2, 0, 1 and 4%, with 3% above 250. By branch, counted from the lowest at each wavevector, the first 6 carry 5, 8, 7, 5, 6 and 6%, and the other 18 together 64%.", "These are the 8 modes with the largest shares of the heat on this mesh of 1,260 wavevectors, each with its number of equivalent wavevectors, its frequency, speed and lifetime, and their joint share: branch 2 at q = (1/9, 0, 0), ×2, 7 cm⁻¹, 1.6 km/s, 5.5 ps, 1.8%; branch 2 at q = (0, 0, 1/5), ×2, 8 cm⁻¹, 1.3 km/s, 3.9 ps, 1.1%; branch 1 at q = (1/9, 0, 0), ×2, 4 cm⁻¹, 0.96 km/s, 9.4 ps, 1.1%; branch 9 at q = (1/9, 3/7, 1/5), ×8, 65 cm⁻¹, 2.2 km/s, 0.46 ps, 0.8%; branch 9 at q = (2/9, 3/7, 1/5), ×8, 67 cm⁻¹, 2.2 km/s, 0.46 ps, 0.8%; branch 4 at q = (0, 0, 1/5), ×2, 18 cm⁻¹, 3.1 km/s, 0.52 ps, 0.8%; branch 9 at q = (2/9, 2/7, 2/5), ×8, 65 cm⁻¹, 1.9 km/s, 0.53 ps, 0.7%; branch 9 at q = (1/9, 3/7, 2/5), ×8, 72 cm⁻¹, 2.2 km/s, 0.38 ps, 0.7%. The modes nearest Γ also stand for the longer waves that the mesh misses, so their shares, and those of the lowest frequencies, depend on the mesh. The four-phonon rates are sampled at random, so the lifetime and share of a mode that is scattered mostly that way can be far off.", "It would be 40% higher without four-phonon scattering, the same with one isotope of each element, and the same by relaxation times, which treat every collision as resisting the flow. Tunnelling between modes gives 87% of it, or 0.26 W/(m K), which is left out of the shares of the heat above. In grains of 100 nm, whose walls scatter every phonon, it is 0.30 W/(m K), or 100% as much. Of the heat in those grains, tunnelling aside, half is carried below 63 cm⁻¹ and nine tenths below 153, and the lowest three branches carry 19%. With the bulk crystal's tunnelling, the conductivity within such a grain is 0.29 W/(m K) along a, 0.31 along b and 0.30 along c. Tunnelling isn't calculated again for the mean values without four-phonon scattering, with one isotope of each element and in grains, but is held at 0.26 W/(m K).", "By the fitted force constants, the lowest optical mode at Γ is 8 cm⁻¹, moving the atoms mostly along a, with 45% of its kinetic energy on Hg, 35% on Ag and 12% on Se; and the lowest mode of the waves that double the cell, at the zone-boundary point q = (0, 0, 1), is 8 cm⁻¹, with 78% of its kinetic energy on Ag and 18% on Se. Under 40 cm⁻¹ the fit can be off by tens of cm⁻¹, and can hide a weak instability.", "At 600 K its phonons are strongly damped. Heat then also shifts their frequencies, which is left out, and can change the value by a third or more.", "In its harmonic spectrum, by frozen waves, a mode at Γ or on the zone's boundary is too soft, beside the calculation's noise, to be sure of its frequency or that it's real."]}, "run_times": {"this_property": ["Drawing of randomly displaced supercells: 1 s on 4 vCPUs (Intel Xeon).", "r²SCAN+rVV10 single point, 182 runs: from 16 s (24 atoms, 32 k-points) to 80 s (40 atoms, 60 k-points) on 16 vCPUs (AMD EPYC), summing to 93 min.", "phono3py and FourPhonon, phonon Boltzmann transport with three-phonon scattering and randomly sampled four-phonon processes, after a fit of force constants to given forces (8 atoms, 1,260 three-phonon q-points): 4.6 min on 16 vCPUs (Intel Xeon).", "Together these used 26 vCPU-hours."]}}